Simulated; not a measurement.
{"formula": "Zr2CoCuZn", "space_group": "P2_1/m", "property": "Bader charges", "method": {"name": "r²SCAN, with Bader's analysis of the density", "program": "our DFT code", "known_error": "In our tests on over 100 crystals, our DFT code's and VASP's mean charges of an element differed by 0.01 e in the median, and by about 0.3 e at most, in perchlorates, where our DFT code's match a calculation with all the electrons."}, "notes": ["Sites are numbered by element in the order of the structure's list, and are given only where an element's atoms differ by 0.05 e or more.", "A Bader charge is not an oxidation state: in a salt it's usually smaller, and in an alloy it also counts how the atoms share the space.", "Our own script averages the atoms' charges, and gives any maximum of the density on a bond between two like atoms of a non-metal or metalloid to those atoms.", "Electrons between the atoms, as in an electride, count as an atom's unless the density has a maximum there.", "The remaining notes are on the crystal's structure and ground state.", "r²SCAN puts the magnetic metals Cr, Fe and Co too low in energy beside many of their compounds, so one that has been made can seem unstable, most of all where that element is among its competing phases.", "r²SCAN can give a metal moments that are too large, or that the real one lacks, and can choose the wrong order."], "values": {"mean_charges_e": {"Zr": 1.35, "Co": -1.2, "Cu": -1.15, "Zn": -0.34}, "charges_of_unlike_sites_e": {"Zr1": 1.41, "Zr2": 1.28}, "mean_basin_volumes_Å3": {"Zr": 15.2, "Co": 16.7, "Cu": 18.3, "Zn": 15.8}}, "structure": {"cell": {"a": 5.951, "b": 4.097, "c": 7.05, "beta": 109.1}, "sites": [["Zr", "2e", 0.0242, 0.25, 0.2083], ["Zr", "2e", 0.6321, 0.25, 0.4033], ["Co", "2e", 0.1068, 0.25, 0.6062], ["Cu", "2e", 0.6735, 0.25, 0.814], ["Zn", "2e", 0.3492, 0.25, 0.9635]], "relaxed_in": "r²SCAN", "starting_structure": "a calculated one from the Alexandria database"}, "ground_state": {"method": "r²SCAN", "program": "our DFT code", "energy_above_hull_meV_per_atom": 92, "magnetic_order": "antiferromagnetic"}, "run_times": {"this_property": ["Our DFT code, r²SCAN single point with Bader charges (10 atoms, 504 k-points, spin-polarised): 3.2 min on 16 vCPUs (AMD EPYC)."]}}